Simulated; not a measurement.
{"formula": "Ca3Al2N4", "space_group": "C2/c", "property": "point defect", "of": {"defect": "interstitial Al"}, "method": {"name": "r²SCAN supercell at one k-point, searched from several starting structures in PBEsol, corrected for its size, and set against HSE06's band edges", "program": "VASP 6.6.1, with our DFT code for the band edges and the permittivity, and pydefect 0.10.1 for the correction", "known_error": "This sort of defect wasn't checked systematically, but donors' levels deeper than 0.1 eV were 0.4 eV from measured ones on average, and anion vacancies' 0.6 eV; formation energies were 0.5 eV off for Schottky and Frenkel pairs, nearly all in halides, and a like calculation of neutral oxygen vacancies was 0.8 eV off."}, "notes": ["Charges from +3 to −1 were calculated, in a supercell of 72 atoms whose images lie 9.9 Å apart. There, at one mean-value k-point, away from Γ, VASP relaxed twelve defect structures with PBEsol, and then, with r²SCAN, the best at each charge that the defect held. A relaxation stops, often at its first step in the second functional, once it is predicted to gain under 4 meV more in the first or 8 meV in the second, and that gain is counted. One that runs out of steps may have up to 50 meV left. The size correction (after Kumagai and Oba) uses a static permittivity of 15 to 20 by axis.", "The remaining notes are on the crystal's structure and ground state.", "The gap in r²SCAN is typically 20 to 30% too narrow, by our tests."], "caution": "Some of these results are doubtful; see the notes after them.", "values": {"host_band_gap_eV": 3.75, "stable_charges": null, "transition_levels": [{"charges": "+3/+1", "above_valence_band_eV": null, "below_conduction_band_eV": null}, {"charges": "+1/0", "above_valence_band_eV": null, "below_conduction_band_eV": null}, {"charges": "0/-1", "above_valence_band_eV": 3.71, "below_conduction_band_eV": 0.04}], "formation_energy_with_fermi_level_at_valence_band_top_eV": {"+3": -2.38, "+1": null, "0": 7.22, "-1": 10.93}, "formation_energy_with_fermi_level_in_mid_gap_eV": 3.24, "growth_for_these_energies": {"favours_the_defect": "most", "chemical_potentials_from_elements_at_0_K_eV": {"Al": -0.92}, "in_equilibrium_with": ["solid Ca₃Al₃N₅ from the Materials Project", "solid Ca₂N from the Materials Project"]}, "opposite_growth": {"chemical_potentials_from_elements_at_0_K_eV": {"Al": -2.52}, "in_equilibrium_with": ["N₂ gas at 1000 K and 1 bar", "solid Ca₃AlN₃ from the Materials Project"], "adds_to_formation_energy_eV": 1.59}, "unpaired_electrons": {"+3": 0, "+1": 0, "0": 1, "-1": 0}}, "structure": {"cell": {"a": 10.553, "b": 8.23, "c": 5.495, "beta": 92.14}, "sites": [["Ca", "4e", 0, 0.1014, 0.25], ["Ca", "8f", 0.1157, 0.362, 0.546], ["Al", "8f", 0.2047, 0.1187, 0.912], ["N", "8f", 0.1221, 0.319, 0.0194], ["N", "8f", 0.1632, 0.0734, 0.5817]], "relaxed_in": "r²SCAN", "starting_structure": "a measured one from the Crystallography Open Database"}, "ground_state": {"method": "r²SCAN", "program": "our DFT code", "energy_above_hull_meV_per_atom": 0, "magnetic_order": "none"}, "notes_on_the_results": {"notes": ["Aligned by the mean electrostatic potential, HSE06's valence-band top lies 0.57 eV below r²SCAN's, and its conduction-band bottom 0.23 eV above r²SCAN's, whose gap is 2.95 eV with the supercell's settings. Unless it is said below, a deep level stays put while those edges move, so its depth changes by that edge's shift.", "At a charge of +3, it has 4 N at 1.92 Å. At a charge of 0, with one unpaired electron and 60% of the atoms' spin on one Al and two Ca, it has 2 N at 1.88 to 2.02 Å, and 2 Ca atoms have moved 0.7 to 0.8 Å away from it. At a charge of −1, it has 2 N at 1.89 to 2.06 Å, and one Ca atom has moved 0.8 Å away from it.", "At a charge of +1 it or the atoms near it can rearrange, but the best such structure that was found misses being stable by 0.14 eV where it comes nearest: it has 2 N at 1.90 Å.", "From its element at 0 K, whatever else that would form, it costs 0.92 eV less.", "The following capture's numbers are only for information, and aren't settled, since the energy of one of its two charges isn't. At a charge of 0 the defect can capture a hole from the valence-band top, which frees 3.06 eV. The atoms then rearrange, by 13.5 amu^½ Å in mass-weighted distance, and give 0.60 eV to phonons, so the emission peaks at 2.45 eV. Of that relaxation, 0.28 eV is the correction for the cell's size, mostly for the ions' polarisation beyond it. The motion and its forces are only those within the cell. An atom moves by 1.5 Å or more, so that distance is too long if a like site lies nearer. By the forces that set off that motion, the phonons' mean energy is 66 meV, and so the Huang–Rhys factor is 9.2. That makes the band 0.47 eV wide at half its height in the cold, and 0.51 eV at 300 K. The two states' parabolas cross 2.5 eV up, which is the classical barrier to capture without light. Any error in HSE06's gap passes into these energies. This capture is at the level (+1/0), 3.06 eV above the valence-band top and 0.69 eV below the conduction-band bottom. That isn't among the levels above, since the state at a charge of +1 misses being stable by 0.14 eV where it comes nearest. In that state, it has 2 N at 1.90 Å.", "These further numbers aren't settled. A state at a charge of +2 isn't counted, since a carrier might trap itself more deeply. If it is counted, then by r²SCAN's own states, at +3, +2, +1, 0 and −1, (+3/0) lies 0.55 eV below the conduction-band bottom, and (+3/+2) lies 0.91 eV inside the conduction band. At a charge of +2 the search for a trapped electron found one that is bound by 0.74 eV, but only 17% of it lies on its leading atom. The distortion that traps the electron costs 0.48 eV, so that its light would peak at 2.53 eV.", "The closed shell at a charge of +1 came out unstable beside a stable open one, from whose structure it wasn't started. So a lower form or spin of it may have been missed, and its energy and levels aren't settled. A charge of +2 may be stable too, since there is only a bound on its energy.", "These numbers aren't settled, and are only for information. The charges that came out stable are +3, 0 and −1. With the Fermi level at the valence-band top, the formation energy came out at 4.16 eV at a charge of +1. Counted from the valence-band top, the runs put the level (+3/0) at 3.20 eV.", "N₂ is taken as no richer than at 1000 K and 1 bar, and all else is at 0 K. With the Fermi level less than 0.79 eV above the valence-band top its energy is below zero, so it would form until it had pushed the Fermi level back.", "The size correction reaches 1.5 eV, so the energy at a charge of +3 is less sure. The level (0/−1) lies inside r²SCAN's own conduction band, and would leave the gap if it moved with that edge to HSE06's. The level (0/−1) lies so near the conduction-band bottom that the charge −1 may not be stable. Each charge's spin was chosen in PBEsol, at a k-point that splits degenerate levels, so a higher one may be the true one. Only its likeliest places were calculated, so a lower one may have been missed. Only the nearest neighbours are listed, so longer bonds may be left out. HSE06 often makes so wide a gap too narrow, by a few tenths of an eV or, in the widest, by over 2 eV, so levels may lie further from one edge or both than is given, and one just inside the true gap may be missed. The edges' error also passes into the formation energies of charged states, and of those with a shallow or localised carrier.", "Another form of this crystal is 5 meV per atom lower, so this one may be unstable to a distortion that this supercell can't hold."]}, "run_times": {"this_property": ["Our DFT code, r²SCAN single point (18 atoms, 48 k-points): 7 s on 4 vCPUs (AMD EPYC).", "Our DFT code, HSE06 single point with band energies (18 atoms, 50 k-points, bands at 2 k-points): 86 s on 16 vCPUs (AMD EPYC).", "Our DFT code, r²SCAN single point with band energies (18 atoms, 90 k-points, bands at 4 k-points): 13 s on 4 vCPUs (AMD EPYC).", "Our DFT code, r²SCAN DFPT Γ-point phonons, permittivity and Born charges with their ground state (18 atoms, 72 k-points, further k-points of its own for the field's response): 33 s on 16 vCPUs (AMD EPYC).", "pydefect, finite-size charge corrections, 20 runs: 2 to 4 s each on 4 vCPUs, summing to 49 s.", "Its runs, timed or not, include those on the perfect crystal, and any on an element, but not those behind its hull of competing phases."]}}